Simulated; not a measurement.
{"formula": "Ti5Ru6In", "space_group": "Immm", "property": "electric field gradients and quadrupole couplings", "method": {"name": "r²SCAN", "program": "dft", "known_error": "In our tests on 74 crystals, 83 quadrupole couplings of various elements lay typically 10% from the measured ones, and within 25% four times in five, though small ones can be far off."}, "notes": ["The gradients are for atoms at rest. Vzz is the tensor's principal value of largest size. A coupling is the size of eQVzz/h, for the isotope's tabulated quadrupole moment Q (Stone, IAEA, INDC(NDS)-0833, 2021). A site's number counts its element's sites in the structure's order.", "Spin–orbit coupling is left out, which can move the gradients at and beside In. In our tests it moved some heavy elements' by next to nothing, and Bi's in Bi₂Se₃ by over half."], "caution": "Some of these results are doubtful; see the notes after them.", "values": {"sites": {"Ti1": {"Vzz_1e21_V_per_m2": -2.27, "asymmetry": 0.4, "isotope": "49Ti", "quadrupole_coupling_size_MHz": 13.5, "highest_NQR_line_MHz": 2.85}, "Ti2": {"Vzz_1e21_V_per_m2": 1.11, "asymmetry": 0.14, "isotope": "49Ti", "quadrupole_coupling_size_MHz": 6.61, "highest_NQR_line_MHz": 1.41}, "Ti3": {"Vzz_1e21_V_per_m2": null}, "Ru1": {"Vzz_1e21_V_per_m2": 3.44, "asymmetry": 0.08, "isotope": "101Ru", "quadrupole_coupling_size_MHz": 38.3, "highest_NQR_line_MHz": 11.5}, "Ru2": {"Vzz_1e21_V_per_m2": -1.54, "asymmetry": 0.84, "isotope": "101Ru", "quadrupole_coupling_size_MHz": 17.1, "highest_NQR_line_MHz": 4.64}, "In": {"Vzz_1e21_V_per_m2": -1.35, "asymmetry": 0.21, "Vzz_axis": "along a", "isotope": "115In", "quadrupole_coupling_size_MHz": 25.2, "highest_NQR_line_MHz": 4.18}}}, "structure": {"cell": {"a": 4.367, "b": 6.202, "c": 13.057}, "sites": [["Ti", "2a", 0, 0, 0], ["Ti", "4i", 0, 0, 0.337], ["Ti", "4j", 0.5, 0, 0.168], ["Ru", "4h", 0, 0.2636, 0.5], ["Ru", "8l", 0, 0.2434, 0.1713], ["In", "2d", 0.5, 0, 0.5]], "relaxed_in": "r²SCAN", "starting_structure": "a guess, made by putting other elements into another crystal's structure, and relaxing or resizing it with learned potentials"}, "ground_state": {"method": "r²SCAN", "program": "dft", "energy_above_hull_meV_per_atom": 3, "magnetic_order": "none"}, "notes_on_the_results": {"notes": ["In 10²¹ V/m², Vzz comes out as +0.1 (asymmetry 0.46) at Ti3. That isn't given as a value, since it changes much with the k-points.", "At In, a coarser mesh of k-points changes the gradient by 8%.", "By Löwdin's projections, In's p orbital along the axis of Vzz holds 0.86 electrons, and the two across it 0.85 each on average. These counts move charge from anions to cations, so they compare only between sites with like neighbours, and to about 0.03 electron. In our tests an imbalance of under 0.2 electron followed the gradient poorly.", "At Ti1, Ti2, Ru1 and Ru2, a coarser mesh of k-points may change the gradient by up to a quarter, or by 0.04 × 10²¹ V/m² where it is small.", "Where the asymmetry is near 1, Vzz's sign and axis say little."]}, "run_times": {"this_property": ["r²SCAN single point with electric field gradients (12 atoms, 1,080 k-points): 19 s on 16 vCPUs (AMD EPYC).", "r²SCAN single point with electric field gradients (12 atoms, 480 k-points): 37 s on 4 vCPUs (AMD EPYC).", "r²SCAN single point (12 atoms, 480 k-points): 31 s on 4 vCPUs (AMD EPYC).", "Together these used 9.6 vCPU-minutes."]}}